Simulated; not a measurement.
{"formula": "RbLiSb2Se4", "space_group": "Cmcm", "property": "electric field gradients and quadrupole couplings", "method": {"name": "r²SCAN+rVV10", "program": "dft", "known_error": "In our tests on 74 crystals, 83 quadrupole couplings of various elements lay typically 10% from the measured ones, and within 25% four times in five, though small ones can be far off."}, "notes": ["The gradients are for atoms at rest. Vzz is the tensor's principal value of largest size. A coupling is the size of eQVzz/h, for the isotope's tabulated quadrupole moment Q (Stone, IAEA, INDC(NDS)-0833, 2021). A site's number counts its element's sites in the structure's order.", "Spin–orbit coupling is left out, which can move the gradients at and beside Sb. In our tests it moved some heavy elements' by next to nothing, and Bi's in Bi₂Se₃ by over half.", "The remaining notes are on the crystal's structure and ground state.", "The ground state's two gaps alone don't show whether spin–orbit coupling has inverted the bands.", "With spin–orbit coupling a gap in r²SCAN+rVV10 is usually too narrow, unless the bands are inverted, so it needn't be nearer the real one than the gap without."], "caution": "The crystal's structure or ground state is in some doubt; see the notes after the results.", "values": {"sites": {"Rb": {"Vzz_1e21_V_per_m2": -1.59, "asymmetry": 0.55, "isotope": "87Rb", "quadrupole_coupling_size_MHz": 5.13, "highest_NQR_line_MHz": 2.69}, "Li": {"Vzz_1e21_V_per_m2": -0.107, "asymmetry": 0.64, "isotope": "7Li", "quadrupole_coupling_size_MHz": 0.104, "highest_NQR_line_MHz": 0.055}, "Sb": {"Vzz_1e21_V_per_m2": 1.54, "asymmetry": 0.78, "Vzz_axis": "towards a neighbouring Se", "isotope": "121Sb", "quadrupole_coupling_size_MHz": 20.2, "highest_NQR_line_MHz": 5.55}, "Se1": {"Vzz_1e21_V_per_m2": -27.3, "asymmetry": 0.1}, "Se2": {"Vzz_1e21_V_per_m2": 31.2, "asymmetry": 0.2}, "Se3": {"Vzz_1e21_V_per_m2": -8.45, "asymmetry": 0.34}}}, "structure": {"cell": {"a": 4.169, "b": 14.048, "c": 14.706}, "sites": [["Rb", "4c", 0, 0.1073, 0.25], ["Li", "4c", 0, 0.8348, 0.25], ["Sb", "8f", 0, 0.3664, 0.0628], ["Se", "4a", 0, 0, 0], ["Se", "4c", 0, 0.4236, 0.25], ["Se", "8f", 0, 0.264, 0.6065]], "relaxed_in": "r²SCAN+rVV10", "starting_structure": "a calculated one from the Alexandria database"}, "ground_state": {"method": "r²SCAN+rVV10", "program": "dft", "energy_above_hull_meV_per_atom": 38, "magnetic_order": "none"}, "notes_on_the_results": {"notes": ["By Löwdin's projections, Sb's p orbital along the axis of Vzz holds 0.79 electrons, and the two across it 0.81 each on average. These counts move charge from anions to cations, so they compare only between sites with like neighbours, and to about 0.03 electron. In our tests an imbalance of under 0.2 electron followed the gradient poorly.", "The remaining notes are on the crystal's structure and ground state.", "In r²SCAN+rVV10, a gap as narrow as this crystal's is often half the real one, or less."]}, "run_times": {"this_property": ["r²SCAN+rVV10 single point with electric field gradients (16 atoms, 96 k-points): 8 s on 16 vCPUs (AMD EPYC).", "r²SCAN+rVV10 single point (16 atoms, 96 k-points): 9 s on 16 vCPUs (AMD EPYC).", "Together these used 4.5 vCPU-minutes."]}}